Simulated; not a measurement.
{"formula": "NiIrSe4", "space_group": "P2/m", "property": "plasma frequency and Fermi velocity", "method": {"name": "r²SCAN+rVV10", "program": "The DFT code and BoltzTraP2 26.3.1", "known_error": "In our tests on 28 metals, its plasma frequencies missed the measured ones by 13% in the median and were mostly too high, most of all in the magnets Fe and FeSn, at 1.7 and 2.6 times the measured."}, "notes": ["BoltzTraP2 interpolated the bands from 1314 irreducible k-points. The sums over the Fermi surface are at 300 K, without spin–orbit coupling. The plasma frequency is Drude's, unscreened. All electrons are taken to have one mean free path λ, which isn't calculated. Correlations that make electrons heavier are left out."], "structure": {"cell": {"a": 5.013, "b": 3.647, "c": 6.236, "beta": 92.13}, "sites": [["Ni", "1a", 0, 0, 0], ["Ir", "1f", 0, 0.5, 0.5], ["Se", "2m", 0.2666, 0, 0.347], ["Se", "2n", 0.2349, 0.5, 0.8533]], "relaxed_in": "r²SCAN+rVV10", "starting_structure": "a calculated one from the Alexandria database"}, "values": {"plasma_frequency_eV": 3.17, "rms_fermi_velocity_1e5_m_per_s": 4.66, "resistivity_times_mean_free_path_1e-16_ohm_m2": 24.8, "lowest_plasma_frequency_eV": 2.06, "highest_plasma_frequency_eV": 3.91, "resistivity_times_mean_free_path_along_best_axis_1e-16_ohm_m2": 17.8, "resistivity_times_mean_free_path_along_worst_axis_1e-16_ohm_m2": 49.1}, "ground_state": {"method": "r²SCAN+rVV10", "program": "dft", "energy_above_hull_meV_per_atom": 30, "magnetic_order": "none"}, "notes_on_the_results": {"notes": ["The plasma frequency is 3.91 eV at 11° from [101], 3.26 along b and 2.06 at 23° from [10−1], with a root mean square of 3.17. On their own k-mesh, these sums have 0.34 states per eV and atom at the Fermi level.", "The resistivity times λ is 17.8 × 10⁻¹⁶ Ω m² at 9° from [101], 22.4 along b and 49.1 at 22° from [10−1], with a harmonic mean of 24.8."]}, "run_times": {"this_property": ["r²SCAN+rVV10 single point with band energies, 5 runs (6 atoms, 400 k-points): from 8 s (bands at 180 k-points) to 17 s (bands at 1,314 k-points) on 16 vCPUs (AMD EPYC), summing to 60 s.", "BoltzTraP2, band interpolation and Boltzmann transport, 3 runs (6 atoms): from 3 s (3 bands, 180 irreducible k-points) to 8 s (4 bands, 1,314 irreducible k-points) on 4 vCPUs (AMD EPYC), summing to 15 s.", "Together these used 17 vCPU-minutes."]}}